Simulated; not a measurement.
{"formula": "GdTc2P2", "space_group": "I4/mmm", "property": "electric field gradients and quadrupole couplings", "method": {"name": "r²SCAN", "program": "dft", "known_error": "In our tests on 74 crystals, none a known magnet or with a U, 83 quadrupole couplings lay typically 10% from the measured ones, but small ones can be far off, and in four salts with nearly degenerate d orbitals Fe's Mössbauer splittings were mostly 1.6 to 3 times too large."}, "notes": ["The gradients are for atoms at rest. Vzz is the tensor's principal value of largest size. A coupling is the size of eQVzz/h, for the isotope's tabulated quadrupole moment Q (Stone, IAEA, INDC(NDS)-0833, 2021).", "Spin–orbit coupling is left out, which can move the gradients at and beside Gd. In our tests it moved some heavy elements' by next to nothing, and Bi's in Bi₂Se₃ by over half.", "The gradient at Gd is less sure than the known error says: in our tests on three metals, Gd's was 0.4 to 1.6 times the measured one.", "The gradients are those of the magnetic state, whose order, uneven filling of the orbitals or slight distortion can give a site a gradient or an asymmetry that the structure's symmetry forbids. Where it makes a site's atoms differ, the largest is given. An NQR line leaves out the hyperfine field of that order, which would split it.", "The remaining notes are on the crystal's structure and ground state.", "r²SCAN can choose the wrong magnetic order in a metal."], "caution": "Some of these results are doubtful; see the notes after them.", "values": {"sites": {"Gd": {"Vzz_1e21_V_per_m2": -16.4, "asymmetry": 0.0, "Vzz_axis": "along c (towards a neighbouring P)", "isotope": "155Gd", "quadrupole_coupling_size_MHz": 505, "highest_NQR_line_MHz": 253}, "Tc": {"Vzz_1e21_V_per_m2": 7.87, "asymmetry": 0.0, "isotope": "99Tc", "quadrupole_coupling_size_MHz": 24.5, "highest_NQR_line_MHz": 4.09}, "P": {"Vzz_1e21_V_per_m2": 4.95, "asymmetry": 0.0}}}, "structure": {"cell": {"a": 4.136, "c": 9.587}, "sites": [["Gd", "2a", 0, 0, 0], ["Tc", "4d", 0, 0.5, 0.25], ["P", "4e", 0, 0, 0.3663]], "relaxed_in": "r²SCAN", "starting_structure": "a guess, made by putting other elements into another crystal's structure, and relaxing or resizing it with learned potentials"}, "ground_state": {"method": "r²SCAN", "program": "dft", "energy_above_hull_meV_per_atom": 22, "magnetic_order": "ferromagnetic", "kind_of_order_is_decided_in_this_method": false}, "notes_on_the_results": {"notes": ["At Tc and P, a coarser mesh of k-points may change the gradient by up to a quarter, or by 0.04 × 10²¹ V/m² where it is small.", "The remaining notes are on the crystal's structure and ground state.", "The magnetic order is undecided, since the lowest states are too close to rank with confidence."]}, "run_times": {"this_property": ["r²SCAN single point with electric field gradients (5 atoms, 4,800 k-points, spin-polarised): 18 s on 16 vCPUs (AMD EPYC).", "r²SCAN single point with electric field gradients (5 atoms, 2,304 k-points, spin-polarised): 30 s on 4 vCPUs (AMD EPYC).", "Together these used 6.8 vCPU-minutes."]}}